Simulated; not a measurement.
{"fragment": "SiOCH3", "formula": "SiCH3O", "face": "NbSi₂(10-12)", "about": "Part of a network of reactions for the thermal atomic layer deposition of NbSi2 on itself. The slab was cut from the crystal at rev-vdW-DF2's lattice (a = 4.810, c = 6.607 Å), and is 7.6 Å thick, with its lowest 52% of atoms held and Si outermost. In rev-vdW-DF2 it had the lowest surface energy, by only 1 to 3%, of 24 endings of 6 low-index faces that aren't polar, each in its smallest cell, at chemical potentials midway between those of the film's equilibria with its two neighbouring solids. In rev-vdW-DF2's tests of this slab with Cl, CO and an adatom, a finer k-mesh than the energies' moved an energy of adsorption by up to 0.006 eV (0.5%), a wider cell (where the site was the same) by 0.01 eV (1.0%), and more held layers by 0.03 eV (2.5%), where the percentages are of those energies' mean size.", "method": "Plane-wave PAW DFT. rev-vdW-DF2 made the structures and vibrations, from starts that learned potentials proposed, and r²SCAN+rVV10, optB88-vdW and RPBE are single points on those structures. optB88-vdW is close kin to rev-vdW-DF2, so their agreement shows little, and RPBE has no dispersion, so it binds large fragments too weakly. A star marks what is adsorbed. Each fragment is alone in its cell on a clean face, where a film that grows is crowded and rough. Energies are electronic, with no zero-point energy unless they say so. The slab is Nb27Si60, with its lowest 45 atoms held, in a cell of 1.53 nm² by 25 Å, with a dipole correction. Its k-mesh is 2×2 shifted for structures and 3×3 shifted for energies, which are extrapolated from a Gaussian smearing of 0.2 eV. Each energy had a search for lower electronic states. rev-vdW-DF2's also tested for a magnet, and the other methods have spin only where it found one. Free molecules and solids were relaxed in rev-vdW-DF2 too, in cells and meshes of their own, and each method has one cutoff for them and the slab. Atoms count as bonded within 1.22 times the sum of their covalent radii plus 0.1 Å, and hollows of different stacking aren't told apart. Wavenumbers are with the slab held still, so by the reduced mass the stretch of a bond to one of its atoms is too low, by up to about half where that atom is much the lighter.", "search": "The learned potential PET-MAD relaxed 112 starts, which were made by docking it at random sites. It then tried 64 changes to the lowest. Another learned potential relaxed 144 more starts. DFT relaxed 5 of the proposed structures.", "known_errors": ["Against 9 binding energies of H, O and small molecules on Ru, Rh and Ir, derived from measurements, the mean absolute error was 0.33 eV (29% of the mean size) in rev-vdW-DF2, 0.49 (43%) in r²SCAN+rVV10, 0.33 (29%) in optB88-vdW and 0.29 (25%) in RPBE. In rev-vdW-DF2, all of them were too strong. RPBE's error is mostly that of NH₃ and two alkanes, which it binds too weakly or not at all. In rev-vdW-DF2, 7 differences between them of over 0.2 eV (0.61 on average) were 25% off, and 100% had the right sign. So rev-vdW-DF2 missed our pass mark (0.2 eV and 25%, with differences under 50% off and 85% right in sign). Trends between faces are barely tested. No measured case had a halogen, a precursor or a large ligand, or was on Mo or a compound.", "A random 75 early fragments were searched again, about three times as hard and from another seed. In rev-vdW-DF2 that found a state over 0.1 eV lower (3% of a mean formation energy) in 6 of them, by at most 0.8 eV. The larger ones among them had had about 50 to 65 starts on PET-MAD, where later ones have 112."], "first_starts_that_became_something_else_on_PET-MAD": {"CH3O* + Si*": 10}, "formation_energy_eV": {"reaction": "CH4(g) + H2O(g) + SiH4(g) → SiOCH3* + 3.5 H2(g)", "rev-vdW-DF2": -0.51, "r²SCAN+rVV10": -0.41, "optB88-vdW": -0.42, "RPBE": 0.2, "range": "0.71 eV, 184% of their mean size (0.10 eV without RPBE)", "signs": "differ, but only by RPBE's"}, "in_rev-vdW-DF2": {"bonded": "Si to 2 Nb and 2 Si", "bonds_to_the_slab_Å": {"Si6–Si(s)": [2.43, 2.51], "Si6–Nb(s)": [2.65, 2.73]}, "own_bonds_Å": {"C1–H2": 1.1, "C1–H3": 1.1, "C1–H4": 1.1, "C1–O5": 1.44, "O5–Si6": 1.65}, "bader_charge_e": -0.1, "bader_charges_e": {"C1": 0.48, "H2": 0.03, "H3": 0.01, "H4": 0.02, "O5": -1.34, "Si6": 0.69}, "work_function_eV": {"clean": 4.98, "with_it": 4.66}, "d_band_centre_of_the_bonded_atoms_when_clean_eV": 0.62, "largest_move_of_a_slab_atom_Å": 0.08, "wavenumbers_cm-1": "40 60 82 108 165 182 225 325 747 1044 1133 1152 1425 1439 1444 2919 2982 3033", "poses_and_their_eV_above_it_on_the_structures_mesh": [["Si to 2 Nb and 2 Si", 0.0], ["Si to 2 Nb and 2 Si", 0.02]], "structure_Å": "C1 0.00 0.00 3.19; H2 0.11 -0.19 4.26; H3 -1.07 0.10 2.94; H4 0.52 0.93 2.92; O5 0.57 -1.12 2.49; Si6 0.53 -1.32 0.86; Nb(s) 0.94 0.46 -1.17; Nb(s) 2.34 -2.40 -0.74; Si(s) -1.42 -0.58 -0.40; Si(s) 0.02 -3.60 -0.05"}, "run_times": ["a search for a fragment's poses with the learned potential PET-MAD (93 atoms): 440 s on 16 vCPUs (AMD EPYC).", "relaxations with a learned potential, and not DFT (93 atoms): 47 s on one shared H100.", "rev-vdW-DF2 relaxation of a slab, 6 runs (87 to 93 atoms): 33 to 780 s each on 16 vCPUs (AMD EPYC, Intel Xeon).", "rev-vdW-DF2 single point on a slab, with a search for lower electronic states, 3 runs (87 to 93 atoms): 16 to 285 s each on 16 vCPUs (AMD EPYC).", "r²SCAN+rVV10 single point on a slab, with a search for lower electronic states, 2 runs (87 to 93 atoms): 89 to 164 s each on 16 vCPUs (AMD EPYC).", "optB88-vdW single point on a slab, with a search for lower electronic states, 2 runs (87 to 93 atoms): 47 to 48 s each on 16 vCPUs (AMD EPYC).", "RPBE single point on a slab, with a search for lower electronic states, 2 runs (87 to 93 atoms): 24 to 43 s each on 16 vCPUs (AMD EPYC).", "rev-vdW-DF2 force constants of an adsorbate by finite differences in the DFT code (93 atoms): 561 s on 16 vCPUs (AMD EPYC)."]}